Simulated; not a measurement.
{"formula": "LaMgNi2Zn2", "space_group": "P-3m1", "property": "plasma frequency and Fermi velocity", "method": {"name": "r²SCAN", "program": "The DFT code and BoltzTraP2 26.3.1", "known_error": "In our tests on 28 metals, its plasma frequencies missed the measured ones by 13% in the median and were mostly too high, most of all in the magnets Fe and FeSn, at 1.7 and 2.6 times the measured."}, "notes": ["BoltzTraP2 interpolated the bands from 231 irreducible k-points. The sums over the Fermi surface are at 300 K, without spin–orbit coupling. The plasma frequency is Drude's, unscreened. All electrons are taken to have one mean free path λ, which isn't calculated. Correlations that make electrons heavier are left out."], "structure": {"cell": {"a": 4.248, "c": 6.769}, "sites": [["La", "1a", 0, 0, 0], ["Mg", "1b", 0, 0, 0.5], ["Ni", "2d", "1/3", "2/3", 0.3093], ["Zn", "2d", "1/3", "2/3", 0.6834]], "relaxed_in": "r²SCAN", "starting_structure": "a calculated one from the Alexandria database"}, "values": {"plasma_frequency_eV": 4.02, "rms_fermi_velocity_1e5_m_per_s": 5.15, "resistivity_times_mean_free_path_1e-16_ohm_m2": 16.6, "lowest_plasma_frequency_eV": 2.92, "highest_plasma_frequency_eV": 4.47, "resistivity_times_mean_free_path_along_best_axis_1e-16_ohm_m2": 13.6, "resistivity_times_mean_free_path_along_worst_axis_1e-16_ohm_m2": 29.7}, "ground_state": {"method": "r²SCAN", "program": "dft", "energy_above_hull_meV_per_atom": 48, "magnetic_order": "none"}, "notes_on_the_results": {"notes": ["The plasma frequency is 4.47 eV in the ab plane and 2.92 along c, with a root mean square of 4.02. On their own k-mesh, these sums have 0.41 states per eV and atom at the Fermi level.", "The resistivity times λ is 13.6 × 10⁻¹⁶ Ω m² in the ab plane and 29.7 along c, with a harmonic mean of 16.6."]}, "run_times": {"this_property": ["r²SCAN single point with band energies, 2 runs (6 atoms, 450 k-points): 12 s (bands at 94 k-points) and 16 s (bands at 231 k-points) on 4 vCPUs (AMD EPYC).", "r²SCAN single point with band energies (6 atoms, 450 k-points, bands at 320 k-points): 11 s on 16 vCPUs (AMD EPYC).", "BoltzTraP2, band interpolation and Boltzmann transport, 2 runs (6 atoms, 5 bands): 6 s (94 irreducible k-points) and 8 s (231 irreducible k-points) on 4 vCPUs (AMD EPYC).", "Together these used 5.7 vCPU-minutes."]}}